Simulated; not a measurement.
{"formula": "Rb3NaPb4", "space_group": "Cmcm", "property": "spin–orbit splittings at the band edges", "method": {"name": "r²SCAN with spin–orbit coupling", "program": "dft", "known_error": "In our tests on 11 semiconductors with no atom heavier than tellurium, r²SCAN's split-off energies were typically 5% under the measured ones (in Carrier and Wei, arXiv:cond-mat/0403409), while its gaps are usually too narrow, and its spin splittings have had only one test against measurement (Sakano et al., arXiv:1205.3005)."}, "notes": ["The bands, and so the gap, were made self-consistent with spin–orbit coupling, with no atom moved.", "The crystal has an inversion, which with time reversal keeps every level twofold, so no band's spins are split.", "Coordinates of k are in the reciprocal axes of the conventional cell.", "The remaining notes are on the crystal's structure and ground state.", "Without spin–orbit coupling, the gap in r²SCAN of a compound of Pb, Bi or Po can be far wider than the real one, as it is in PbTe and Bi₂Te₃."], "caution": "Some of these results are doubtful; see the notes after them.", "values": {"r²SCAN_gap_without_the_coupling_eV": 0.52, "r²SCAN_gap_with_the_coupling_eV": 0.57, "valence_top_at": "near k = (0.5, 0.04, 0)", "conduction_bottom_at": "near k = (0, 1, 0.38)", "valence_spin_splitting_meV": 0, "valence_spin_splitting_coefficient_α_eV_Å": 0, "conduction_spin_splitting_meV": 0, "conduction_spin_splitting_coefficient_α_eV_Å": 0}, "structure": {"cell": {"a": 7.175, "b": 17.062, "c": 10.951}, "sites": [["Rb", "4c", 0, 0.2373, 0.25], ["Rb", "8f", 0, 0.389, 0.552], ["Na", "4a", 0, 0, 0], ["Pb", "8f", 0, 0.1761, 0.6105], ["Pb", "8g", 0.2279, 0.9508, 0.25]], "relaxed_in": "r²SCAN", "starting_structure": "a calculated one, made by putting other elements into a structure from the Materials Project or the Crystallography Open Database and relaxing it with the learned potential PET-OMat"}, "ground_state": {"method": "r²SCAN", "program": "dft", "energy_above_hull_meV_per_atom": 0, "magnetic_order": "none"}, "notes_on_the_results": {"notes": ["In so narrow a gap the coupling may have inverted the bands, which this calculation doesn't check.", "Without the coupling, neither edge is a threefold level that lies clear of the other bands, so no split-off energy is given."]}, "run_times": {"this_property": ["r²SCAN+SOC single point with band energies (16 atoms, 24 k-points, with a search for the band edges over many further k-points): 16 s on 16 vCPUs (AMD EPYC)."]}}